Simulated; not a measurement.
{"formula": "LaIrPdSn2", "space_group": "P4/nmm", "property": "plasma frequency and Fermi velocity", "method": {"name": "r²SCAN", "program": "The DFT code and BoltzTraP2 26.3.1", "known_error": "In our tests on 28 metals, its plasma frequencies missed the measured ones by 13% in the median and were mostly too high, most of all in the magnets Fe and FeSn, at 1.7 and 2.6 times the measured."}, "notes": ["BoltzTraP2 interpolated the bands from 228 irreducible k-points. The sums over the Fermi surface are at 300 K, without spin–orbit coupling. The plasma frequency is Drude's, unscreened. All electrons are taken to have one mean free path λ, which isn't calculated. Correlations that make electrons heavier are left out."], "values": {"plasma_frequency_eV": 4.3, "rms_fermi_velocity_1e5_m_per_s": 5.35, "resistivity_times_mean_free_path_1e-16_ohm_m2": 14.7, "lowest_plasma_frequency_eV": 2.76, "highest_plasma_frequency_eV": 4.89, "resistivity_times_mean_free_path_along_best_axis_1e-16_ohm_m2": 11.5, "resistivity_times_mean_free_path_along_worst_axis_1e-16_ohm_m2": 33.4}, "structure": {"origin_choice": 2, "cell": {"a": 4.613, "c": 10.542}, "sites": [["La", "2c", 0.25, 0.25, 0.2527], ["Ir", "2c", 0.25, 0.25, 0.6282], ["Pd", "2a", 0.75, 0.25, 0], ["Sn", "2b", 0.75, 0.25, 0.5], ["Sn", "2c", 0.25, 0.25, 0.8726]], "relaxed_in": "r²SCAN", "starting_structure": "a calculated one from the Open Quantum Materials Database"}, "ground_state": {"method": "r²SCAN", "program": "dft", "energy_above_hull_meV_per_atom": 0, "magnetic_order": "none"}, "notes_on_the_results": {"notes": ["The plasma frequency is 4.89 eV in the ab plane and 2.76 along c, with a root mean square of 4.30. On their own k-mesh, these sums have 0.55 states per eV and atom at the Fermi level.", "The resistivity times λ is 11.5 × 10⁻¹⁶ Ω m² in the ab plane and 33.4 along c, with a harmonic mean of 14.7."]}, "run_times": {"this_property": ["r²SCAN single point with band energies (10 atoms, 196 k-points, bands at 40 k-points): 16 s on 4 vCPUs (AMD EPYC).", "r²SCAN single point with band energies, 4 runs (10 atoms, 196 k-points): from 12 s (bands at 228 k-points) to 19 s (bands at 320 k-points) on 16 vCPUs (AMD EPYC), summing to 65 s.", "BoltzTraP2, band interpolation and Boltzmann transport, 3 runs (10 atoms, 8 bands): from 4 s (40 irreducible k-points) to 4 s (228 irreducible k-points) on 4 vCPUs (AMD EPYC), summing to 12 s.", "Together these used 19 vCPU-minutes."]}}